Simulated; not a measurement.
{"formula": "Ca2CrZrO6", "space_group": "P2_1/c", "property": "electric field gradients and quadrupole couplings", "method": {"name": "r²SCAN+U (U = 1 eV on Cr)", "program": "dft", "known_error": "In our tests on 74 crystals, none a known magnet or with a U, 83 quadrupole couplings lay typically 10% from the measured ones, but small ones can be far off, and in four salts with nearly degenerate d orbitals Fe's Mössbauer splittings were mostly 1.6 to 3 times too large."}, "notes": ["The gradients are for atoms at rest. Vzz is the tensor's principal value of largest size. A coupling is the size of eQVzz/h, for the isotope's tabulated quadrupole moment Q (Stone, IAEA, INDC(NDS)-0833, 2021). A site's number counts its element's sites in the structure's order.", "The gradients are those of the magnetic state, whose order, uneven filling of the orbitals or slight distortion can give a site a gradient or an asymmetry that the structure's symmetry forbids. Where it makes a site's atoms differ, the largest is given. An NQR line leaves out the hyperfine field of that order, which would split it.", "The remaining notes are on the crystal's structure and ground state.", "r²SCAN+U can choose the wrong magnetic order, or give one to a crystal that really has none."], "caution": "Some of these results are doubtful; see the notes after them.", "values": {"sites": {"Ca": {"Vzz_1e21_V_per_m2": -2.06, "asymmetry": 0.26, "isotope": "43Ca", "quadrupole_coupling_size_MHz": 2.03, "highest_NQR_line_MHz": 0.432}, "Cr": {"Vzz_1e21_V_per_m2": -8.65, "asymmetry": 0.05, "isotope": "53Cr", "quadrupole_coupling_size_MHz": 31.4, "highest_NQR_line_MHz": 15.7}, "Zr": {"Vzz_1e21_V_per_m2": -4.7, "asymmetry": 0.6, "isotope": "91Zr", "quadrupole_coupling_size_MHz": 20.0, "highest_NQR_line_MHz": 5.65}, "O1": {"Vzz_1e21_V_per_m2": 3.59, "asymmetry": 0.78, "Vzz_axis": "towards a neighbouring Cr", "isotope": "17O", "quadrupole_coupling_size_MHz": 2.22, "highest_NQR_line_MHz": 0.609}, "O2": {"Vzz_1e21_V_per_m2": -3.95, "asymmetry": 0.75, "Vzz_axis": "at 90° to its shortest bond (to Cr)", "isotope": "17O", "quadrupole_coupling_size_MHz": 2.44, "highest_NQR_line_MHz": 0.673}, "O3": {"Vzz_1e21_V_per_m2": 3.49, "asymmetry": 0.88, "Vzz_axis": "towards a neighbouring Cr", "isotope": "17O", "quadrupole_coupling_size_MHz": 2.16, "highest_NQR_line_MHz": 0.583}}}, "structure": {"cell": {"a": 5.437, "b": 5.587, "c": 9.401, "beta": 124.96}, "sites": [["Ca", "4e", 0.2365, 0.0479, 0.7489], ["Cr", "2a", 0, 0, 0], ["Zr", "2d", 0.5, 0, 0.5], ["O", "4e", 0.1503, 0.2136, 0.451], ["O", "4e", 0.2357, 0.6966, 0.4553], ["O", "4e", 0.3252, 0.0259, 0.2371]], "relaxed_in": "r²SCAN+U (U = 1 eV on Cr)", "starting_structure": "a calculated one from the Alexandria database"}, "ground_state": {"method": "r²SCAN+U", "program": "dft", "energy_above_hull_meV_per_atom": 43, "magnetic_order": "ferromagnetic"}, "notes_on_the_results": {"notes": ["By Löwdin's projections, O1's p orbital along the axis of Vzz holds 1.60 electrons, and the two across it 1.71 each on average; O2's p orbital along the axis of Vzz holds 1.73 electrons, and the two across it 1.63 each on average; O3's p orbital along the axis of Vzz holds 1.60 electrons, and the two across it 1.69 each on average. These counts move charge from anions to cations, so they compare only between sites with like neighbours, and to about 0.03 electron. In our tests an imbalance of under 0.2 electron followed the gradient poorly.", "Where the asymmetry is near 1, Vzz's sign and axis say little.", "The remaining notes are on the crystal's structure and ground state.", "The electrons with a U may settle in several states, and this is the lowest that a search found in this cell.", "In our tests on oxides of tetravalent or pentavalent Cr, so narrow a gap in r²SCAN with a U was typically a quarter of HSE06's. So it may be several times too narrow, though the only one that we could set against measurement was too wide."]}, "run_times": {"this_property": ["r²SCAN+U single point with electric field gradients (20 atoms, 192 k-points, spin-polarised): 35 s on 16 vCPUs (AMD EPYC).", "r²SCAN+U single point (20 atoms, 192 k-points, spin-polarised): 55 s on 16 vCPUs (AMD EPYC).", "Together these used 24 vCPU-minutes."]}}